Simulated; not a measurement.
{"formula": "LaNbO4", "space_group": "C2/c", "property": "point defect", "of": {"defect": "interstitial Nb"}, "method": {"name": "r²SCAN supercell at one k-point, searched from several starting structures in PBEsol, relaxed in VASP, given its energies by single points in our DFT code, corrected for its size, and set against HSE06's band edges", "program": "VASP 6.6.1 for the supercells' structures, with our DFT code for their energies, our DFT code for the band edges and the permittivity, and pydefect 0.10.1 for the correction", "known_error": "This sort of defect wasn't checked systematically, but donors' levels deeper than 0.1 eV were 0.4 eV from measured ones on average, and anion vacancies' 0.6 eV; formation energies were 0.5 eV off for Schottky and Frenkel pairs, nearly all in halides, and a like calculation of neutral oxygen vacancies was 0.8 eV off. All those tests but the oxygen vacancies' had VASP's energies for the supercells, and not our DFT code's. The cells weren't relaxed again in our DFT code, which would usually change the energies only slightly. A capture's relaxation and emission peak are more sensitive to that."}, "notes": ["Charges from +5 to −1 were calculated, in a supercell of 60 atoms whose images lie 10.3 Å apart. There, at one mean-value k-point, away from Γ, VASP relaxed 20 defect structures with PBEsol, and then, with r²SCAN, the best at each charge that the defect held. A relaxation stops, often at its first step in the second functional, once it is predicted to gain under 4 meV more in the first or 8 meV in the second, and that gain is counted. One that runs out of steps may have up to 50 meV left. The size correction (after Kumagai and Oba) uses a static permittivity of 14 to 41 by axis.", "The remaining notes are on the crystal's structure and ground state.", "In a wide-gap oxide of Ti, V, Nb, Ta, Mo or W, the gap in r²SCAN is typically 0 to 15% below the measured edge of absorption, by our tests."], "caution": "Some of these results are doubtful; see the notes after them.", "values": {"host_band_gap_eV": 5.37, "stable_charges": [5, 4, 3, 2, 1, 0, -1], "transition_levels": [{"charges": "+5/+4", "above_valence_band_eV": 2.59, "below_conduction_band_eV": 2.78}, {"charges": "+4/+3", "above_valence_band_eV": 2.86, "below_conduction_band_eV": 2.51}, {"charges": "+3/+2", "above_valence_band_eV": 3.4, "below_conduction_band_eV": 1.97}, {"charges": "+2/+1", "above_valence_band_eV": 3.59, "below_conduction_band_eV": 1.78}, {"charges": "+1/0", "above_valence_band_eV": 4.3, "below_conduction_band_eV": 1.07}, {"charges": "0/-1", "above_valence_band_eV": 4.56, "below_conduction_band_eV": 0.81}], "formation_energy_with_fermi_level_at_valence_band_top_eV": {"+5": -13.49, "+4": -10.9, "+3": -8.04, "+2": -4.64, "+1": -1.06, "0": 3.24, "-1": 7.8}, "formation_energy_with_fermi_level_in_mid_gap_eV": -0.16, "growth_for_these_energies": {"favours_the_defect": "most", "chemical_potentials_from_elements_at_0_K_eV": {"Nb": -0.38}, "in_equilibrium_with": ["solid La₃NbO₇ from the Materials Project", "solid LaNb₃O₆ from our own calculations"]}, "opposite_growth": {"chemical_potentials_from_elements_at_0_K_eV": {"Nb": -8.39}, "in_equilibrium_with": ["O₂ gas at 1000 K and 1 bar", "solid La₃NbO₇ from the Materials Project"], "adds_to_formation_energy_eV": 8.01}, "unpaired_electrons": {"+5": 0, "+4": 1, "+3": 0, "+2": 1, "+1": 0, "0": 1, "-1": 0}, "capture_of_a_carrier": {"charge_before": 5, "captures": "electron", "zero_phonon_line_eV": 2.78, "relaxation_energy_eV": 0.85, "mean_phonon_energy_meV": 65, "huang_rhys_factor": 13.0, "classical_barrier_to_nonradiative_capture_eV": 1.1, "emission_peak_if_radiative_eV": 1.93, "emission_width_at_300_K_eV": 0.6}}, "structure": {"cell": {"a": 7.401, "b": 11.563, "c": 5.241, "beta": 131.53}, "sites": [["La", "4e", 0, 0.1287, 0.25], ["Nb", "4e", 0, 0.6069, 0.25], ["O", "8f", 0.1497, 0.2949, 0.6602], ["O", "8f", 0.2386, 0.4665, 0.179]], "relaxed_in": "r²SCAN", "starting_structure": "a measured one from the Crystallography Open Database"}, "ground_state": {"method": "r²SCAN", "program": "our DFT code", "energy_above_hull_meV_per_atom": 0, "magnetic_order": "none"}, "notes_on_the_results": {"notes": ["Aligned by the mean electrostatic potential, HSE06's valence-band top lies 0.69 eV below r²SCAN's, and its conduction-band bottom 0.39 eV above r²SCAN's, whose gap is 4.29 eV with the supercell's settings. Unless it is said below, a deep level stays put while those edges move, so its depth changes by that edge's shift.", "The formation energies and levels are from single points in our DFT code with r²SCAN, at the same k-point, on the structures that VASP relaxed: the perfect cell's and the defect's at charges of +5, +4, +3, +2, +1, 0 and −1. The elements' energies are our DFT code's too, as the chemical potentials are. The structures, the spins, the orbitals that decide which states count and the relaxation that follows a capture are VASP's. So are r²SCAN's own gap and band edges above, and the energy by which the perfect crystal traps a carrier, which therefore compares only roughly with the energies here.", "At a charge of +3, it has 6 O at 2.03 to 2.14 Å. At a charge of +2, with one unpaired electron and 77% of the atoms' spin on two Nb, it has 6 O at 2.03 to 2.21 Å. At a charge of +4, with one unpaired electron and 71% of the atoms' spin on one Nb, it has 6 O at 2.02 to 2.10 Å. At a charge of +1, it has 6 O at 2.04 to 2.34 Å. At a charge of +5, it has 6 O at 1.96 to 2.05 Å.", "From its element at 0 K, whatever else that would form, it costs 0.38 eV less.", "At a charge of +5 the defect can capture an electron from the conduction-band bottom, which frees 2.78 eV. The atoms then move, and give 0.85 eV to phonons, so the emission peaks at 1.93 eV. Of that relaxation, 0.34 eV is the correction for the cell's size, mostly for the ions' polarisation beyond it. The motion and its forces are only those within the cell. By the forces that set off that motion, the phonons' mean energy is 65 meV, and so the Huang–Rhys factor is 13. That makes the band 0.55 eV wide at half its height in the cold, and 0.60 eV at 300 K. The two states' parabolas cross 1.1 eV up, which is the classical barrier to capture without light. Any error in HSE06's gap passes into these energies. Stiff modes rule the phonons' mean energy, so the Huang–Rhys factor is a lower bound. The electron is taken from its band's edge, though by this method it first traps itself in this crystal, by 0.70 eV, which would lower the zero-phonon line by as much. In our tests in GaN, this method's emission peaks were 0.15 to 0.9 eV too low.", "Where Nb has a partly filled d or f shell, its levels are less sure, since r²SCAN misplaces such a shell. At a charge of +5 the correction for the cell's size is 3.5 eV. It takes the charge as a point, and hasn't been tested here at so high a charge, so what rests on that state is less sure than usual.", "O₂ is taken as no richer than at 1000 K and 1 bar, and all else is at 0 K. With the Fermi level less than 2.72 eV above the valence-band top its energy is below zero, so it would form until it had pushed the Fermi level back.", "The size correction reaches 3.5 eV, so the energy at a charge of +5, +4 and +3 is less sure. By this method, the last electron at a charge of −1 is bound hardly more deeply, if at all, than one that traps itself in the perfect crystal, which gains 0.70 eV with its self-interaction avoided. So it may belong or pass to the host, and that charge may not be stable. The charge +2 is stable by only 0.10 eV, which is within this method's error, so it may not be stable at all. Its structure at a charge of 0 and −1 isn't described here, and may differ by bonds that are broken or made. Each charge's spin was chosen in PBEsol, at a k-point that splits degenerate levels, so a higher one may be the true one. Only its likeliest places were calculated, so a lower one may have been missed. Only the nearest neighbours are listed, so longer bonds may be left out. In such a compound of Nb, HSE06's gap may be too wide as well as too narrow, and the levels' depths err with it. The edges' error also passes into the formation energies of charged states, and of those with a shallow or localised carrier."]}, "run_times": {"this_property": ["Our DFT code, r²SCAN single point, 9 runs: from 9 s (12 atoms, 60 k-points) to 41 s (60 atoms, 1 k-point) on 4 vCPUs, summing to 3.2 min.", "Our DFT code, HSE06 single point with band energies (12 atoms, 32 k-points, bands at 6 k-points): 83 s on 16 vCPUs (AMD EPYC).", "Our DFT code, r²SCAN single point with band energies (12 atoms, 128 k-points, bands at 4 k-points): 12 s on 4 vCPUs (AMD EPYC).", "Our DFT code, r²SCAN DFPT Γ-point phonons, permittivity and Born charges with their ground state (12 atoms, 60 k-points, further k-points of its own for the field's response): 13 s on 16 vCPUs (AMD EPYC).", "Our DFT code, r²SCAN DFPT Γ-point phonons with their ground state (12 atoms, 224 k-points): 48 s on 16 vCPUs (Intel Xeon).", "pydefect, finite-size charge corrections, 27 runs: 2 to 4 s each on 4 vCPUs, summing to 62 s.", "Its runs, timed or not, include those on the perfect crystal, and any on an element, but not those behind its hull of competing phases."]}}